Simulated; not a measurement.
{"formula": "Au5GeSb4", "space_group": "I4/mmm", "property": "optical response and colour of a metal", "method": {"name": "r²SCAN", "program": "dft", "known_error": "In our tests on 21 metals, its reflectance near 633 nm missed the measured one by 4 percentage points in the median, but by 19 to 28 in copper, TiN and AuAl₂, and in an earlier test by 38 in VN."}, "notes": ["The spectrum is that of independent particles, without local fields or spin–orbit coupling. The free electrons' damping isn't calculated, but taken as 0.1 eV. The transitions between bands are smeared by 0.1 eV, and their lifetimes, which would smooth peaks and dips, are left out.", "A reflectance is a flat surface's at normal incidence, and the colour is that of its mirror reflection in daylight. They and ε are means over polarisations. The film is free-standing and has that mean ε, and the sunlight is AM1.5G. The sphere is far smaller than the wavelength, and a value for a range is a mean over photon energy. The dip is the lowest clear local minimum from 390 to 750 nm, and its place is only rough.", "r²SCAN puts the filled d bands of Au too high, so any transitions from them begin too low, in a true metal by some tenths of an eV.", "The lowest plasmon is taken as the first energy at which ε₁ rises through zero with an ε₂ under 2, or under 5 if that zero is sharp. The strongest peak of energy loss can lie far higher. Over 8 eV ε₁ often grazes zero, so the plasmon can be many eV wide, and another zero could have counted. Its energy hasn't been tested against measurement."], "structure": {"cell": {"a": 3.998, "c": 28.167}, "sites": [["Au", "2a", 0, 0, 0], ["Au", "4e", 0, 0, 0.1997], ["Au", "4e", 0, 0, 0.404], ["Ge", "2b", 0, 0, 0.5], ["Sb", "4e", 0, 0, 0.098], ["Sb", "4e", 0, 0, 0.3003]], "relaxed_in": "r²SCAN", "starting_structure": "a calculated one from the Alexandria database"}, "values": {"unscreened_plasma_energy_of_free_electrons_eV": 8.98, "least_unscreened_plasma_energy_over_polarisations_eV": 8.36, "polarisation_of_plasmon_and_onset": "none, as they are those of the mean ε", "lowest_plasmon_eV": 9.77, "interband_onset_eV": null, "reflectance_percent": {"450 nm": 81, "550 nm": 78, "633 nm": 80, "650 nm": 80}, "permittivity_at_633_nm": {"ε1": -26, "ε2": 21}, "dip_in_reflectance": {"wavelength_nm": 560, "reflectance_percent": 78}, "interband_ε2": {"0.5 eV": 73, "0.75 eV": 34, "1 eV": 28, "1.25 eV": 24, "1.5 eV": 22, "2 eV": 19, "3 eV": 7.5, "5 eV": 3.3}, "plasmonic_quality_−ε1/ε2_at_633_nm": 1.2, "colour_CIELAB": {"L*": 91, "a*": 1, "b*": -1, "C*": 2}, "sunlight_absorbed_by_an_opaque_piece_percent": 16, "daylight_through_a_10_nm_film_percent": 16, "width_of_hyperbolic_range_eV": 0.0, "absorption_of_a_small_sphere_in_water_um2_per_um3": {"400 to 700 nm": 7.6, "700 to 1350 nm": 1.7}, "mean_interband_ε2_from_800_to_2500_nm": 31}, "ground_state": {"method": "r²SCAN", "program": "dft", "energy_above_hull_meV_per_atom": 69, "magnetic_order": "none"}, "notes_on_the_results": {"notes": ["The free electrons' plasma energy is 8.98 eV (9.3 across c and 8.4 along c). With the transitions between bands, the lowest plasmon lies at 9.77 eV, where the mean ε₁ rises through zero and ε₂, with the free electrons' part, is 1.5.", "The mean ε₂ of the transitions between bands is already over 1 at 0.3 eV, the lowest energy that is looked at, so no onset is given. A clear window, in which it stays under 1 just above the plasmon, is looked for only where the plasmon lies under 5 eV.", "At 633 nm, depending on the polarisation, it reflects 79% across c and 81% along c, a contrast of 3 points by the unrounded values.", "The absorption of a small sphere of it in water has no strong, clear peak between 0.5 and 5 eV, but rises to 160 μm² per μm³ by 5 eV. The sphere's plasmon needs ε₁ near −3.5 and a small ε₂.", "The remaining notes are on the crystal's structure and ground state.", "The crystal's relaxation began in space group C2/m with 10 atoms in the primitive cell, and ended within 0.03 Å of the higher symmetry of space group I4/mmm."]}, "run_times": {"this_property": ["r²SCAN single point with independent-particle optics (10 atoms, 288 k-points, 144-point k-mesh for the optics, 155 bands, k·p interpolation between the k-points): 57 s on 16 vCPUs (AMD EPYC)."]}}